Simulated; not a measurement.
{"formula": "AgMg2InS4", "space_group": "I-42m", "property": "vacancy", "of": {"defect": "Ag vacancy", "charge": 0}, "method": {"name": "r²SCAN supercell, relaxed in a fixed cell", "program": "dft", "known_error": "In 25 pure metals the vacancy's energy was 0.3 eV from the measured one on average and up to 1.1 eV off, and five vacancies other than O's in compounds with a gap were 0.2 to 1.1 eV too low; no alloy or metallic compound was checked, and of magnetic compounds only two oxides, whose O vacancies were 0.3 and 0.9 eV too high."}, "notes": ["It is in a supercell of 64 atoms that repeats every 11.6 Å.", "In the compound the chemical potential of Ag is at most its element's, and wherever it is lower, the vacancy costs less by as much.", "This functional tends to spread holes that may really be localised, with a distortion and a deep level, and no starting structure was made to localise a single one.", "Only the neutral defect was calculated, though in a crystal with a gap a charged one may cost less.", "The remaining notes are on the crystal's structure and ground state.", "r²SCAN puts Cu's and Ag's filled d levels too high, so such a compound's gap is typically 0.6 to 1.1 eV too narrow, and can close."], "caution": "Some of these results are doubtful; see the notes after them.", "structure": {"cell": {"a": 5.797, "c": 11.238}, "sites": [["Ag", "2a", 0, 0, 0], ["Mg", "4d", 0, 0.5, 0.25], ["In", "2b", 0, 0, 0.5], ["S", "8i", 0.2429, 0.2429, 0.3698]], "relaxed_in": "r²SCAN", "starting_structure": "a calculated one from the Alexandria database"}, "values": {"formation_energy_with_its_atom_put_in_its_element_eV": 1.77, "the_same_with_no_atom_moved_eV": 1.93, "element_as": "fcc Ag (space group Fm-3m)", "change_of_net_moment_muB": null}, "ground_state": {"method": "r²SCAN", "program": "dft", "energy_above_hull_meV_per_atom": 15, "magnetic_order": "none"}, "notes_on_the_results": {"notes": ["Relaxing moves the nearest atoms: 4 S by 0.10 Å inwards.", "It has no moment in this cell, where both spins share an odd number of electrons equally, though a lone vacancy would have at least one unpaired. The crystal's gap in r²SCAN is 2.22 eV, and the vacancy leaves 1.0 holes in the valence band or near it. Electrons or holes crowd the band of so small a cell, and an estimate of that, 0.10 eV, has been taken off the energy.", "A learned potential (PET-OMat) gave DFT its first guess, and found no other low minimum by pushing the atoms around this vacancy."]}, "run_times": {"this_property": ["The learned potential PET-OMat, relaxations of a supercell with a vacancy (63 atoms, 1 defect position): 24 s on 16 vCPUs (Intel Xeon).", "r²SCAN relaxation in a fixed cell, 2 runs (9 k-points, 4 steps): 19 s (64 atoms) and 24 s (63 atoms) on 16 vCPUs (AMD EPYC).", "r²SCAN single point, 4 runs (63 atoms): from 15 s (9 k-points) to 30 s (9 k-points, spin-polarised) on 16 vCPUs (AMD EPYC), summing to 92 s.", "r²SCAN single point, 2 runs (8 atoms): 7 s (72 k-points) and 8 s (128 k-points) on 4 vCPUs (AMD EPYC).", "Together these used 43 vCPU-minutes.", "Its runs, timed or not, include those on the perfect crystal, but not any shared ones behind its element's energy."]}}